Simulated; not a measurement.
{"formula": "LuPO4", "space_group": "I4_1/amd", "property": "a first look at the mean thermal expansion and, from orthorhombic up, each axis's", "method": {"name": "quasi-harmonic phonons in a learned potential, starting from the crystal as relaxed in r²SCAN", "program": "the learned potential PET-OMat", "settings": {"potential": "PET-OMat"}, "run_in": "PET-OMat", "by_quantity": ["bulk modulus: PET-OMat, Reuss's bound at 300 K, on a structure that the potential relaxed and DFT didn't", "Grüneisen parameter: PET-OMat, quasi-harmonic to first order, on a structure that the potential relaxed and DFT didn't, at 300 K", "heat capacity: PET-OMat, quasi-harmonic to first order, at constant pressure, on a structure that the potential relaxed and DFT didn't, at 300 K", "linear thermal expansion: PET-OMat, quasi-harmonic to first order, on a structure that the potential relaxed and DFT didn't, at 300 K; a mean over directions", "mean linear thermal expansion: PET-OMat, quasi-harmonic to first order, on a structure that the potential relaxed and DFT didn't; a mean over directions"], "in_general": "The potential, not DFT, relaxes the crystal, whose phonons are calculated with it pulled and pushed. Grüneisen's relation gives the expansion, at the volume of 0 K. A potential's phonons can change erratically with strain. Which axis expands most is often wrong. The potential gives the forces and stresses. Our own scripts relax the crystal and take its compliance and force constants by finite differences, phonopy interpolates those, and the scripts sum over the modes.", "caveats": ["This first-order formula was chosen here over the full quasi-harmonic one because it matched measured expansions better, and this crystal may have been among those compared."]}, "caution": "Some of these results are doubtful; see the notes after them.", "structure": {"origin_choice": 2, "cell": {"a": 6.796, "c": 5.955}, "sites": [["Lu", "4a", 0, 0.75, 0.125], ["P", "4b", 0, 0.25, 0.375], ["O", "16h", 0, 0.0733, 0.213]], "relaxed_in": "r²SCAN", "starting_structure": "a measured one from the Crystallography Open Database"}, "values": {"mean_linear_thermal_expansion_at_300_K_by_a_learned_potential_in_10⁻⁶/K": 5.0, "mean_linear_thermal_expansion_from_300_to_1000_K_by_a_learned_potential_in_10⁻⁶/K": 6.1, "mean_Grüneisen_parameter_at_300_K_by_a_learned_potential": 0.85, "thermal_pressure_coefficient_at_300_K_by_a_learned_potential_in_MPa/K": 2.06, "Reuss_bulk_modulus_at_300_K_by_a_learned_potential_in_GPa": "136.5 (and 142.4 at 0 K without vibrations)", "heat_capacity_at_constant_pressure_at_300_K_by_a_learned_potential_in_J/(K·mol_of_atoms)": 17.0, "thermal_expansion_along_a_at_300_K_by_a_learned_potential_in_10⁻⁶/K": 3.3, "thermal_expansion_along_b_at_300_K_by_a_learned_potential_in_10⁻⁶/K": 3.3, "thermal_expansion_along_c_at_300_K_by_a_learned_potential_in_10⁻⁶/K": 8.4}, "notes_on_the_results": {"notes": ["Thermal expansion, quasi-harmonic to first order, in the learned potential PET-OMat, which learned PBE. The potential itself relaxed the crystal, to 11.58 Å³ per atom, and every value here is for that structure, which DFT didn't relax. The phonons are on a dense mesh, with the crystal pulled and pushed a little. The axes are those of its cell in I4_1/amd, with a = 6.83 and c = 5.96 Å. The values along them are very unsure: the length of our pulls alone can part two equivalent directions by 10 × 10⁻⁶/K, as it did when hcp Zr was treated as orthorhombic. It leaves out electrons, spins, defects, melting and other changes of phase, and any anharmonicity beyond the modes' shift with strain.", "At 300 K the mean linear coefficient is 5.0 × 10⁻⁶/K: 3.3 across c and 8.4 along c. The mean coefficient is 2.5 at 100 K, 4.1 at 200 K, 5.5 at 400 K, 5.9 at 500 K, 6.3 at 700 K, 6.6 at 1000 K and 6.7 at 1300 K, and averages 6.1 from 300 to 1000 K. The modes and the stiffness are kept as at 0 K, so a real crystal's coefficient usually rises further when hot.", "At 300 K the coefficient is the mean Grüneisen parameter, 0.85, times the heat capacity, 2.41 J/(K cm³), over three times the bulk modulus, 138.3 GPa by Reuss's bound, all at the volume that zero-point motion gives at 0 K. The first two multiply to the thermal pressure coefficient, by which the pressure rises at fixed volume: 2.06 MPa/K.", "The lowest third of the modes, at 153 cm⁻¹ on average and with 47% of their kinetic energy on Lu, have a Grüneisen parameter of 0.92, and add 2.5 × 10⁻⁶/K to the mean coefficient. For the middle third (371 cm⁻¹, 85% on O) those are 0.88 and 1.9, and for the highest (851 cm⁻¹, 72% on O) 0.58 and 0.5.", "If the cell were held, the thermal pressure would grow by 1.78 across c and 3.69 along c, in MPa/K. The compliances that turn that into strain, at the volume of 0 K, are S₁₁ + S₁₂ = 4.27, S₁₃ = −1.18 and S₃₃ = 3.40 per TPa.", "Zero-point motion changes the static crystal's volume by +0.61%, and warming to 300 K by a further +0.27%. That takes the bulk modulus from the static crystal's 142.4 GPa to 136.5. The heat capacity at 300 K is 16.9 J/(K·mol of atoms) at constant volume, and 17.0 at constant pressure."], "on_the_method": {"caveats": ["The phonons are on a dense mesh, with the crystal pulled and pushed a little. The axes are those of its cell in I4_1/amd, with a = 6.83 and c = 5.96 Å. The values along them are very unsure: the length of our pulls alone can part two equivalent directions by 10 × 10⁻⁶/K, as it did when hcp Zr was treated as orthorhombic. It leaves out electrons, spins, defects, melting and other changes of phase, and any anharmonicity beyond the modes' shift with strain."]}}, "run_times": {"this_calculation": ["The learned potential PET-OMat, relaxation (12 atoms): 11 s on 4 vCPUs (Intel Xeon).", "The learned potential PET-OMat, relaxation, and quasi-harmonic phonons in supercells (12-atom unit cell): 96 s on 4 vCPUs (AMD EPYC).", "Together these used 7.1 vCPU-minutes."]}}